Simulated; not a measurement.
{"title": "SiHCl₃(g) → SiHCl₂* + Cl*, at the two atoms of one dimer (bare Si and bare Si) on otherwise H-covered Si(001)-2×1, with one As atom in the nearest like top site that isn't bonded to the site", "sort": "dissociative adsorption", "process": "epitaxy on Si from the vapour, or its doping, pretreatment or contamination", "equation": "SiHCl₃(g) → SiHCl₂* + Cl*", "surface": "H-covered Si(001)-2×1, with one As atom in the nearest like top site that isn't bonded to the site: rows of dimers, eight to a cell. Each dangling bond bears H, except on As and at the reacting site. The site is the two atoms of one dimer (Si and Si), which are bare. What it costs to uncover a site isn't counted. In the equation, * marks a group on the surface.", "molecules": ["trichlorosilane"], "series": [{"series": "dissociative adsorption, as a guest atom changes (reaction: SiHCl₃(g) → SiHCl₂* + Cl*; crystal: Si; face: (001)-2×1; cover of the other sites: H; at the two atoms of one dimer (bare Si and bare Si))", "what_changes": "a guest atom", "here": "with one As atom in the nearest like top site that isn't bonded to the site"}, {"series": "dissociative adsorption, as the reaction changes (crystal: Si; face: (001)-2×1; cover of the other sites: H; a guest atom: with one As atom in the nearest like top site that isn't bonded to the site; at the two atoms of one dimer (bare Si and bare Si))", "what_changes": "the reaction", "here": "SiHCl₃(g) → SiHCl₂* + Cl*"}], "method": {"slab": "The slab has 7 atomic layers, and was built at the bulk's r²SCAN+rVV10 lattice constants. Its lowest two layers are held, as is the underside's ending of H. The top's reconstruction and cover were chosen, and weren't tested against others. For this record DFT relaxed all but the 64 held atoms of the slab's 157 (Si₁₁₁AsH₄₅), in a periodic cell of 15.37 by 15.37 Å at 90° (2.36 nm²) that is 27.5 Å high.", "dft": "Plane-wave PAW DFT in our DFT code, with a cutoff of 510 eV (around which the plane waves fade out), the single k-point (0.25, 0.25), Gaussian smearing of 0.02 eV and a dipole correction. Each gas is one molecule in a box, at the same cutoff. Structures were converged on r²SCAN+rVV10's own forces, to 0.03 eV/Å unless a doubt says otherwise, by our optimiser, in which a learned potential only chooses the next point. Each energy is then a single point with a search for lower electronic states, magnetic ones included. The values in HSE06-D3(BJ), rev-vdW-DF2 and RPBE are such single points on r²SCAN+rVV10's structures, and not those methods' own minima or saddles. RPBE has no dispersion term, so can put a state that dispersion binds, as it does a large adsorbed molecule, far too high.", "search": "Paths were searched with the potential PET-MAD (PET-MAD-S 1.6, learned from r²SCAN without spin), with D3(BJ) added. From 2 choices of reacting atoms it relaxed 112 poses with the bonds half made, tried to climb from 16 of them to saddles, and drove the bonds from 10 other starts, and found 10 paths, repeats included. 2 of the lowest paths were then tried in DFT. The record gives one that runs downhill from the gas if there is one, and otherwise the lowest, preferring those without side reactions. Each saddle has a negative curvature in DFT, and was followed down on both sides. A lower path, or another reaction altogether, may exist. Any barrier between the gas and the path's start wasn't searched for in DFT.", "zero_point_terms": "They are harmonic, from the vibrations of 11 atoms at and around the reacting bonds, with all the others held. Each is for r²SCAN+rVV10's own states, and needn't suit a method whose value is between others.", "warnings": "The optimiser's points go through the program's interface for dynamics, which can warn of a trajectory's energy whenever the search jumps to an unrelated structure. A real change of electronic state at a given structure shows against its single point, and is then listed as a doubt."}, "known_errors": ["This sort of step missed our check against measurements. Against 3 measured activation energies of hydrides' and HCl's sticking on Si(001) and Ge(001), with zero-point terms added and the lowest of our mechanisms for each, r²SCAN+rVV10 was off by 0.33 eV on average (98% of their mean size), and too low in each. On the same structures the error was 0.26 eV (77%) in HSE06-D3(BJ), 0.21 eV (62%) in rev-vdW-DF2, 0.19 eV (57%) in RPBE. An apparent activation energy of sticking is only a rough measure of the saddle's energy from the gas.", "In 94 random steps of this kind, a second search with two to four times the tries found a path more than 0.1 eV lower, or one with no barrier, in 6, where barriers averaged 1.0 eV. Six slower ones hadn't ended, and neither search can find a mechanism that wasn't among its routes.", "On our structures, mostly of non-metals, VASP's single points repeated 133 of r²SCAN+rVV10's barriers to 0.008 eV on average (1% of their mean size), and 159 reaction energies to 0.012 eV (1%). A finer k-mesh moved such values by under 0.01 eV on average (under 1%), and by 0.17 eV at most.", "Energies are electronic ones, extrapolated to no smearing, with no zero-point, thermal or entropy terms and no spin–orbit coupling. They hold for this slab and coverage, and the slab's size wasn't varied for this case."], "reacting_bonds": {"site_and_mechanism": "SiHCl₂ goes to a surface Si atom and Cl to the other", "bonds_to_form": ["Si158–Si11", "Cl159–Si12"], "bonds_to_break": ["Si158–Cl159"]}, "outcome": "One saddle was found on the path.", "values": [{"quantity": "barrier", "definition": "The energy of the saddle less that of the path's start.", "eV": {"r²SCAN+rVV10": 0.19, "HSE06-D3(BJ)": 0.14, "rev-vdW-DF2": 0.2, "RPBE": 0.3}, "agreement": "The slab's 3 methods with dispersion span 0.06 eV, or 32% of r²SCAN+rVV10's value.", "zero_point_term_to_add_eV": {"r²SCAN+rVV10": -0.01}}, {"quantity": "saddle's energy from the gas", "definition": "The energy of the saddle less that of the reactants apart. It's negative where the saddle lies below the gas's level.", "eV": {"r²SCAN+rVV10": -0.19, "HSE06-D3(BJ)": -0.4, "rev-vdW-DF2": -0.19, "RPBE": 0.42}, "agreement": "The slab's 3 methods with dispersion agree on the sign, and span 0.21 eV, or 111% of r²SCAN+rVV10's value. RPBE, without dispersion, has the opposite sign to r²SCAN+rVV10.", "zero_point_term_to_add_eV": {"r²SCAN+rVV10": 0.0}}, {"quantity": "reverse barrier", "definition": "The energy of the saddle less that of the path's end.", "eV": {"r²SCAN+rVV10": 2.24, "HSE06-D3(BJ)": 2.26, "rev-vdW-DF2": 2.1, "RPBE": 2.01}, "agreement": "The slab's 3 methods with dispersion span 0.16 eV, or 7% of r²SCAN+rVV10's value.", "zero_point_term_to_add_eV": {"r²SCAN+rVV10": -0.03}}, {"quantity": "largest rise", "definition": "Each method's own largest rise from one state to a later one, between the reactants and the products, among the states that it calculated. In r²SCAN+rVV10 it's from the path's start to the saddle.", "eV": {"r²SCAN+rVV10": 0.19, "HSE06-D3(BJ)": 0.14, "rev-vdW-DF2": 0.2, "RPBE": 0.42}, "agreement": "The slab's 3 methods with dispersion span 0.06 eV, or 32% of r²SCAN+rVV10's value.", "zero_point_term_to_add_eV": {"r²SCAN+rVV10": -0.01}}, {"quantity": "adsorption energy", "definition": "The energy of the path's start less that of the reactants apart. It's negative where the gas binds, before it reacts. Only places near the reacting sites were searched.", "eV": {"r²SCAN+rVV10": -0.38, "HSE06-D3(BJ)": -0.54, "rev-vdW-DF2": -0.39, "RPBE": 0.12}, "agreement": "The slab's 3 methods with dispersion agree on the sign, and span 0.16 eV, or 42% of r²SCAN+rVV10's value. RPBE, without dispersion, has the opposite sign to r²SCAN+rVV10.", "zero_point_term_to_add_eV": {"r²SCAN+rVV10": 0.01}}, {"quantity": "reaction energy", "definition": "The energy of the path's end less that of the reactants apart. It's negative where the step releases energy. The product is the minimum in which this path ends, and may not be the lowest.", "eV": {"r²SCAN+rVV10": -2.44, "HSE06-D3(BJ)": -2.65, "rev-vdW-DF2": -2.29, "RPBE": -1.59}, "agreement": "The slab's 3 methods with dispersion agree on the sign, and span 0.36 eV, or 15% of r²SCAN+rVV10's value. RPBE, without dispersion, has the same sign as r²SCAN+rVV10.", "zero_point_term_to_add_eV": {"r²SCAN+rVV10": 0.02}}, {"quantity": "reaction energy to the lowest product found", "definition": "The same equation's energy, to the lowest product of a separate search over sites and conformers, which a learned potential proposed and DFT relaxed. No path to that product was calculated. This case's series take this value. Its route or site, before it relaxed: SiHCl₂ goes to a surface Si atom and Cl to the other. In it Si11 is bonded to Cl159, Si27, Si23 and Si12; Si12 is bonded to Si158, Si24, Si28 and Si11; Si158 is bonded to H162, Cl160, Cl161 and Si12; Cl159 is bonded to Si11. It's the lower of the two in r²SCAN+rVV10, but in RPBE the product of the plain reaction energy lies lower.", "eV": {"r²SCAN+rVV10": -2.5, "HSE06-D3(BJ)": -2.73, "rev-vdW-DF2": -2.35, "RPBE": -1.52}, "agreement": "The slab's 3 methods with dispersion agree on the sign, and span 0.38 eV, or 15% of r²SCAN+rVV10's value. RPBE, without dispersion, has the same sign as r²SCAN+rVV10."}], "rate_constants": {"about": "log₁₀ of rates in s⁻¹ over one saddle at one site, by harmonic transition-state theory. Each takes its method's energies, and r²SCAN+rVV10's quantum vibrations of the atoms that the zero-point terms cover, with those under 50 cm⁻¹ raised to that. The spread is that of the methods with dispersion. It isn't the whole error, since tunnelling, other paths, anharmonic motion and the other atoms' entropy are left out. None is given where a barrier is too low for the theory, or from a molecule that the method binds by under 3kT. They haven't been checked against measurements, and aren't rates of growth or etching.", "tables": [{"of": "From the gas over the saddle. It's for a free site and an ideal gas at 1 Torr, and holds while adsorbed molecules mostly desorb again. None is given where they would mostly fill the site.", "rates": [{"celsius": 400, "log10_per_second": {"r²SCAN+rVV10": 2.0, "HSE06-D3(BJ)": 3.5, "rev-vdW-DF2": 2.0, "RPBE": -2.6}, "spread_in_decades": 1.5}, {"celsius": 600, "log10_per_second": {"r²SCAN+rVV10": 1.9, "HSE06-D3(BJ)": 3.1, "rev-vdW-DF2": 1.9, "RPBE": -1.6}, "spread_in_decades": 1.2}, {"celsius": 800, "log10_per_second": {"r²SCAN+rVV10": 1.9, "HSE06-D3(BJ)": 2.8, "rev-vdW-DF2": 1.8, "RPBE": -1.0}, "spread_in_decades": 1.0}, {"celsius": 1000, "log10_per_second": {"r²SCAN+rVV10": 1.9, "HSE06-D3(BJ)": 2.7, "rev-vdW-DF2": 1.8, "RPBE": -0.6}, "spread_in_decades": 0.9}]}, {"of": "From the path's start over the saddle. The molecule can desorb instead, so this doesn't rank gases by how readily they react.", "rates": [{"celsius": 400, "log10_per_second": {"r²SCAN+rVV10": 10.4, "HSE06-D3(BJ)": 10.8, "rev-vdW-DF2": 10.4, "RPBE": null}, "spread_in_decades": 0.4}, {"celsius": 600, "log10_per_second": {"r²SCAN+rVV10": 10.7, "HSE06-D3(BJ)": 11.0, "rev-vdW-DF2": 10.7, "RPBE": null}, "spread_in_decades": 0.3}, {"celsius": 800, "log10_per_second": {"r²SCAN+rVV10": 10.9, "HSE06-D3(BJ)": 11.1, "rev-vdW-DF2": 10.9, "RPBE": null}, "spread_in_decades": 0.2}, {"celsius": 1000, "log10_per_second": {"r²SCAN+rVV10": 11.1, "HSE06-D3(BJ)": 11.2, "rev-vdW-DF2": 11.0, "RPBE": null}, "spread_in_decades": 0.2}]}, {"of": "Backwards from the path's end over the saddle.", "rates": [{"celsius": 400, "log10_per_second": {"r²SCAN+rVV10": -4.1, "HSE06-D3(BJ)": -4.2, "rev-vdW-DF2": -3.1, "RPBE": -2.4}, "spread_in_decades": 1.1}, {"celsius": 600, "log10_per_second": {"r²SCAN+rVV10": -0.3, "HSE06-D3(BJ)": -0.4, "rev-vdW-DF2": 0.5, "RPBE": 1.0}, "spread_in_decades": 0.9}, {"celsius": 800, "log10_per_second": {"r²SCAN+rVV10": 2.1, "HSE06-D3(BJ)": 2.0, "rev-vdW-DF2": 2.8, "RPBE": 3.2}, "spread_in_decades": 0.8}, {"celsius": 1000, "log10_per_second": {"r²SCAN+rVV10": 3.8, "HSE06-D3(BJ)": 3.7, "rev-vdW-DF2": 4.3, "RPBE": 4.7}, "spread_in_decades": 0.6}]}]}, "notes": ["HSE06-D3(BJ)'s values are less sure, since the program warned of the surface before the step and the path's start (dispersion reference change)."], "states": {"about": "All of these are r²SCAN+rVV10's, unless a key names another method. An atom's number is its place in the cell, and a bonded neighbour is any atom within about 1.3 times the sum of the covalent radii, which at a saddle can be a mere contact. Energies count from the surface before the step, with any arriving gas far away. An imaginary wavenumber is from DFT's curvature along a direction that the optimiser's model gave, so its size is a lower limit. Stiff vibrations are the harmonic ones above 1300 cm⁻¹, of the atoms around the reacting bonds alone. Bader's charges are left out where their basins were doubtful, and on a slab with covalent bonds between like atoms, where their signs can mislead. Löwdin's are on another scale, and are too positive by the electrons that their orbitals miss, as their mean shows. A slab's gap and edges are those of the whole thin slab at its k-points, surface states and underside included, so they aren't the material's own. Those points omit Γ, so they can overstate even the slab's gap, and serve only to compare states. Where a molecule has no bound empty level, its LUMO is a state of its box. The dipole is the whole cell's, and is positive where its positive end is on top.", "in_order": [{"state": "the surface before the step", "is": "a minimum", "bonded_neighbours_Å": {"Si11": "Si12 2.29, Si27 2.34, Si23 2.34", "Si12": "Si11 2.29, Si24 2.37, Si28 2.38"}, "loewdin_charges_e": {"Si11": 0.2, "Si12": -0.14, "mean of all atoms": 0.04}, "gap_eV": {"r²SCAN+rVV10": 1.13, "HSE06-D3(BJ)": 1.52}, "band_edges_from_the_vacuum_eV": {"r²SCAN+rVV10": {"highest_filled": -5.17, "lowest_empty": -4.03}, "HSE06-D3(BJ)": {"highest_filled": -5.35, "lowest_empty": -3.83}}, "dipole_e_Å": 0.09}, {"state": "the arriving gas", "is": "a molecule of SiHCl₃", "lengths_Å": {"Si158–Cl159": 2.03}, "stiff_vibrations_per_cm": [2303], "bonded_neighbours_Å": {"Si158": "H162 1.47, Cl161 2.03, Cl159 2.03, Cl160 2.03", "Cl159": "Si158 2.03"}, "loewdin_charges_e": {"Si158": 1.09, "Cl159": -0.22, "mean of all atoms": 0.07}, "homo_lumo_gap_eV": {"r²SCAN+rVV10": 7.45, "HSE06-D3(BJ)": 8.21}}, {"state": "the path's start", "is": "a minimum", "energy_eV": -0.38, "lengths_Å": {"Si158–Si11": 4.05, "Cl159–Si12": 3.13, "Si158–Cl159": 2.06}, "stiff_vibrations_per_cm": [2306], "bonded_neighbours_Å": {"Si11": "Si12 2.31, Si23 2.39, Si27 2.39", "Si12": "Si11 2.31, Si24 2.32, Si28 2.33", "Si158": "H162 1.47, Cl160 2.02, Cl161 2.03, Cl159 2.06", "Cl159": "Si158 2.06"}, "loewdin_charges_e": {"Si11": -0.18, "Si12": 0.23, "Si158": 1.07, "Cl159": -0.2, "mean of all atoms": 0.04}, "gap_eV": {"r²SCAN+rVV10": 1.28, "HSE06-D3(BJ)": 1.68}, "dipole_e_Å": 0.18}, {"state": "the saddle", "is": "a saddle", "energy_eV": -0.19, "lengths_Å": {"Si158–Si11": 3.08, "Cl159–Si12": 2.4, "Si158–Cl159": 2.17}, "angles_deg": {"Cl159–Si158–Si11": 82, "Si158–Cl159–Si12": 102}, "imaginary_wavenumber_per_cm": 100, "stiff_vibrations_per_cm": [2303], "bonded_neighbours_Å": {"Si11": "Si12 2.35, Si23 2.38, Si27 2.38", "Si12": "Si24 2.33, Si28 2.34, Si11 2.35, Cl159 2.40", "Si158": "H162 1.46, Cl160 2.03, Cl161 2.07, Cl159 2.17", "Cl159": "Si158 2.17, Si12 2.40"}, "loewdin_charges_e": {"Si11": -0.22, "Si12": 0.28, "Si158": 0.99, "Cl159": -0.08, "mean of all atoms": 0.04}, "gap_eV": {"r²SCAN+rVV10": 1.6, "HSE06-D3(BJ)": 2.03}, "dipole_e_Å": 0.09}, {"state": "the path's end", "is": "a minimum", "energy_eV": -2.44, "lengths_Å": {"Si158–Si11": 2.34, "Cl159–Si12": 2.08, "Si158–Cl159": 4.41}, "stiff_vibrations_per_cm": [2198], "bonded_neighbours_Å": {"Si11": "Si158 2.34, Si27 2.37, Si23 2.37, Si12 2.42", "Si12": "Cl159 2.08, Si24 2.35, Si28 2.36, Si11 2.42", "Si158": "H162 1.48, Cl161 2.05, Cl160 2.06, Si11 2.34", "Cl159": "Si12 2.08"}, "loewdin_charges_e": {"Si11": -0.05, "Si12": 0.39, "Si158": 0.8, "Cl159": -0.23, "mean of all atoms": 0.04}, "gap_eV": {"r²SCAN+rVV10": 1.94, "HSE06-D3(BJ)": 2.39}, "dipole_e_Å": -0.16}]}, "structures": {"about": "Positions in Å of the reacting groups and the atoms that hold them, with the vacuum along +z. The slab is periodic in its plane, so two bonded atoms may be printed a cell apart. The minima and saddles are r²SCAN+rVV10's.", "the path's start": "Si11 8.24 7.66 15.19; Si12 10.47 7.69 14.54; Si23 7.84 5.77 13.78; Si24 11.41 5.72 13.75; Si27 7.80 9.55 13.80; Si28 11.42 9.65 13.75; Si158 10.59 7.81 18.49; Cl159 12.16 7.75 17.17; Cl160 9.71 5.98 18.55; Cl161 11.34 8.27 20.32; H162 9.64 8.84 18.06", "the saddle": "Si11 8.28 7.66 15.17; Si12 10.58 7.69 14.68; Si23 7.83 5.77 13.79; Si24 11.41 5.72 13.74; Si27 7.79 9.55 13.80; Si28 11.42 9.65 13.74; Si158 9.41 7.97 18.02; Cl159 11.29 7.71 16.97; Cl160 8.47 6.21 18.37; Cl161 10.27 8.41 19.85; H162 8.72 9.21 17.69", "the path's end": "Si11 8.38 7.66 14.96; Si12 10.80 7.68 14.96; Si23 7.81 5.71 13.75; Si24 11.40 5.76 13.75; Si27 7.80 9.61 13.74; Si28 11.42 9.62 13.76; Si158 7.22 7.95 16.96; Cl159 11.62 7.66 16.87; Cl160 6.44 6.19 17.67; Cl161 8.38 8.82 18.42; H162 6.07 8.86 16.74"}, "run_times": ["relaxations with the learned potential PET-MAD and D3(BJ) (157 atoms): 88 s on 8 vCPUs (AMD EPYC).", "search for the step's paths with the learned potential PET-MAD and D3(BJ) (162 atoms): 1,898 s on 16 vCPUs (Intel Xeon).", "r²SCAN+rVV10 relaxation in our DFT code, with the learned potential PET-MAD choosing the steps, 7 runs (157 to 162 atoms): 51 to 267 s each on 16 vCPUs (AMD EPYC).", "r²SCAN+rVV10 single point in our DFT code, with a search for lower electronic states, 10 runs (157 to 162 atoms): 167 to 277 s each on 16 vCPUs (AMD EPYC, Intel Xeon 6975P-C).", "r²SCAN+rVV10 relaxation of a molecule in our DFT code, with the learned potential PET-MAD choosing the steps (5 atoms): 15 s on 8 vCPUs (AMD EPYC).", "r²SCAN+rVV10 single point of a molecule in our DFT code, with a search for lower electronic states (5 atoms): 18 s on 8 vCPUs (AMD EPYC).", "r²SCAN+rVV10 search for saddles and their ends in our DFT code, with the learned potential PET-MAD choosing the steps (162 atoms): 1,058 s on 16 vCPUs (AMD EPYC).", "search for the lowest product with the learned potential PET-MAD and D3(BJ) (162 atoms): 224 s on 16 vCPUs (Intel Xeon).", "rev-vdW-DF2 single point in our DFT code, with a search for lower electronic states, 2 runs (157 to 162 atoms): 74 to 116 s each on 16 vCPUs (AMD EPYC).", "RPBE single point in our DFT code, with a search for lower electronic states, 2 runs (157 to 162 atoms): 60 to 101 s each on 16 vCPUs (AMD EPYC, Intel Xeon 6975P-C).", "HSE06-D3(BJ) single point in our DFT code, with a search for lower electronic states (162 atoms): 26 s on one H100.", "ωB97M-V single point in our DFT code, with a search for lower electronic states (162 atoms): 83 s on one H100.", "rev-vdW-DF2 single point of a molecule in our DFT code, with a search for lower electronic states (5 atoms): 12 s on 8 vCPUs (AMD EPYC).", "RPBE single point of a molecule in our DFT code, with a search for lower electronic states (5 atoms): 7 s on 8 vCPUs (AMD EPYC).", "HSE06-D3(BJ) single point of a molecule in our DFT code, with a search for lower electronic states (5 atoms): 16 s on 8 vCPUs (AMD EPYC).", "HSE06-D3(BJ) single point in our DFT code, with a search for lower electronic states (157 atoms): 23 s on one H200.", "rev-vdW-DF2 single points on 3 structures in our DFT code, with a search for lower electronic states (162 atoms): 373 s on 16 vCPUs (AMD EPYC).", "RPBE single points on 3 structures in our DFT code, with a search for lower electronic states (162 atoms): 271 s on 16 vCPUs (AMD EPYC).", "HSE06-D3(BJ) single points on 3 structures in our DFT code, with a search for lower electronic states (162 atoms): 63 s on one H200.", "r²SCAN+rVV10 force constants by finite differences in our DFT code, 4 runs (157 to 162 atoms): 549 to 1,495 s each on 16 vCPUs (AMD EPYC).", "r²SCAN+rVV10 force constants by finite differences in our DFT code (5 atoms): 65 s on 8 vCPUs (AMD EPYC)."]}